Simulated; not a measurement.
{"formula": "La3Ni3Zn", "space_group": "Cmcm", "property": "dilute substitutional solute", "of": {"solute": "Sn"}, "method": {"name": "r²SCAN supercell, relaxed in a fixed cell and corrected for its strain", "program": "dft", "known_error": "In pure non-magnetic metals, plain r²SCAN missed 22 measured heats of solution by 0.13 eV on average and up to 0.5, 32 changes of volume by 0.6 Å³ and up to 3.8, with transition metals' the worst, and 18 bindings with a vacancy by 0.07 eV and up to 0.2, and all three heats at saturation were 0.3 to 0.7 eV too high; no compound was checked."}, "notes": ["One atom of Sn took the place of one of Zn or Ni or La in a supercell of 70 atoms that repeats every 10.1 Å, and the atoms were relaxed in the fixed cell. Each of five unlike sites was calculated.", "An element's sites are numbered in the order in which the structure lists them."], "structure": {"cell": {"a": 4.284, "b": 10.061, "c": 13.655}, "sites": [["La", "4c", 0, 0.0067, 0.25], ["La", "8f", 0, 0.2877, 0.1043], ["Ni", "4c", 0, 0.7034, 0.25], ["Ni", "8f", 0, 0.4286, 0.5829], ["Zn", "4a", 0, 0, 0]], "relaxed_in": "r²SCAN", "starting_structure": "a calculated one from the Materials Project"}, "values": {"replaces": "Zn", "heat_of_solution_from_its_element_eV": -1.49, "chemical_potential_of_the_replaced_atom_for_that_heat_from_its_element_eV": -0.55, "heat_of_solution_at_saturation_eV": 0.66, "change_of_volume_Å3_per_solute_atom": 10.6}, "ground_state": {"method": "r²SCAN", "program": "dft", "energy_above_hull_meV_per_atom": 0, "magnetic_order": "none"}, "notes_on_the_results": {"notes": ["Its heat of solution on Zn is −1.49 eV, counted from grey Sn (space group Fd-3m), so dissolving it gives off heat. That is for the growth of the host that favours the solute most, with a chemical potential, counted from the element at 0 K, of −0.55 eV for Zn, in equilibrium with solid LaNi from the Materials Project, solid La₁₁Ni₄Zn₉ from Alexandria and solid La₃Ni₄Zn₂ from OQMD. The heat would be −1.16 eV on Ni1, −0.58 eV on Ni2, −0.53 eV on La1 and −0.44 eV on La2, in the growth that favours each. At saturation the heat on Zn is 0.66 eV, with chemical potentials, counted from the elements at 0 K, of −2.14 eV for Sn and −0.55 eV for Zn, in equilibrium with solid LaNi from the Materials Project, solid La₁₁Ni₄Zn₉ from Alexandria, solid La₃Ni₄Zn₂ from OQMD and solid La₁₂Ni₆Sn (structure by analogy). That heat depends on how stable solid La₁₁Ni₄Zn₉, solid La₃Ni₄Zn₂ and solid La₁₂Ni₆Sn really are, for which only a predicted structure was used. The higher the heat at saturation, the less dissolves. r²SCAN puts grey tin about 0.1 eV too low beside the metal, which raises a heat that is counted from it.", "With the Sn on Zn, relaxing moves the nearest atoms: 4 Ni by 0.18 Å outwards. The Sn stays on the site, and as nearest neighbours has 4 Ni at 2.71 Å. By the cell's stress and the host's bulk modulus, each atom of Sn would swell the crystal by 10.6 Å³, or 51% of a mean atom's volume. For the fixed cell's strain, 0.01 eV has been taken off its energy there. This state has no moments, and no run started with one on the solute.", "On Ni1 the Sn would change the volume by +20.4 Å³, and has 2 Ni at 2.65 Å and 7 La at 3.15 to 3.38 Å. On Ni2 it would change the volume by +20.4 Å³, and has 2 Zn at 2.68 Å, 2 Ni at 2.72 to 2.95 Å and 4 La at 3.20 Å. On La1 it would change the volume by −7.7 Å³, and has 7 Ni at 2.70 to 3.26 Å, 6 La at 3.38 to 3.43 Å and 2 Zn at 3.53 Å. On La2 it would change the volume by −10.7 Å³, and has 6 Ni at 2.79 to 2.95 Å, 3 Zn at 3.15 to 3.53 Å and 5 La at 3.31 to 3.50 Å.", "No site between the atoms was calculated. Each cell was relaxed again after the Sn had been pushed 0.3 Å off its place, so that no symmetry could hold it. That gained no more than 0.02 eV. A lower form may still have been missed. Zero-point motion and the entropy of vibrations are left out."]}, "run_times": {"this_property": ["Choice of a supercell: 4 s on 16 vCPUs (AMD EPYC).", "r²SCAN single point, 16 runs: from 95 s (14 atoms, 600 k-points) to 7.0 min (70 atoms, 120 k-points) on 16 vCPUs, summing to 66 min.", "r²SCAN relaxation in a fixed cell, 15 runs (70 atoms, 18 k-points): from 60 s (4 steps) to 4.9 min (8 steps) on 16 vCPUs, summing to 37 min.", "Together these used 28 vCPU-hours.", "Its runs, timed or not, include those on the perfect crystal, but not any shared ones behind its elements' energies and its competing phases."]}}